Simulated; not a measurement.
{"material": "amorphous Ti₇₁Nb₂₄La₅ oxide", "family": "optical oxide films and glasses", "design": {"base": "Ti", "second": "Nb", "second_percent": 24, "third": "La", "third_percent": 5, "fourth": null, "fourth_percent": 0}, "nominal_atomic_percent": {"La": 1.62, "Nb": 7.75, "O": 67.69, "Ti": 22.94}, "method": "One cell of this glass, which learned potentials quenched from the melt and DFT then relaxed. One cell's values scatter about the glass's. Springs kept the hot anions from pairing. So fast a quench leaves more disorder than a real glass has, and the composition may really crystallise or unmix. VASP then calculated the cells in r²SCAN+rVV10 at one k-point, without spin. A cell counts as relaxed if no force is over 0.15 eV/Å. A learned potential proposes how the ions follow a strain or a field, and directions in which it slides are pinned. That can leave one cell's modulus a fifth too high. The moduli are Voigt's averages, an upper bound. Neighbours are counted within 1.32 times the cation's usual distance to its three nearest anions, and their means are over the cations. The mean bond length averages each kind of bond's median. The formation energy is from the elements' crystals and molecules, whose runs had their own cutoff and k-meshes, with no correction. The electrons' responses are plain r²SCAN's. The spectrum is of independent electrons on a finer mesh, with the empty bands raised by HSE06's shift. Tauc's line is fitted where α is 30,000 to 200,000 per cm, and no gap is given where it ends well below the cells' lowest transitions. The index is at 633 nm, from ε∞ in a finite field, with that spectrum's dispersion.", "check_against_measurements": {"summary": "Against measurements on dense films and bulk glasses of oxides and oxynitrides, this method's mean error, and its root-mean-square error in a change, were: density 1% low and 5% (45 cases); Young's modulus 18% low and 21% (29 cases); index 1% high and 3% (34 cases); dielectric constant κ 3% low and 37% (76 cases); Tauc gap 13% low and 23% (31 cases, and 1 with no value). Over amorphous materials of all sorts, they were 1% high and 2% for 50 bond lengths, and 1% high and 13% for 53 coordination numbers. No formation energy or thermal conductivity was compared.", "properties": {"density": {"bar": "met", "least_change_taken_as_resolved": "12%"}, "Young's modulus": {"bar": "missed, with an error in a change of 21% (23% among films), against a bar of 11% and 64% for predicting no change", "least_change_taken_as_resolved": "26%"}, "refractive index": {"bar": "missed, with an error in a change of 4.1% among films, against a bar of 3.5% and 19% for predicting no change", "least_change_taken_as_resolved": "7%"}, "dielectric constant κ": {"bar": "missed, with an error in a change of 37% (45% among films), against a bar of 15% and 90% for predicting no change", "least_change_taken_as_resolved": "57%"}, "Tauc gap": {"bar": "missed, with an error in a change of 23%, against a bar of 9% and 39% for predicting no change", "least_change_taken_as_resolved": "26%"}, "mean bond length": {"bar": "missed, with an error in a change of 2.7% among films, against a bar of 2% and 22% for predicting no change", "least_change_taken_as_resolved": "4%"}, "mean coordination number": {"bar": "missed, with an error in a change of 13% (15% among films), against a bar of 10% and 69% for predicting no change", "least_change_taken_as_resolved": "17%"}}}, "atoms_in_the_cell": {"La": 1, "Nb": 7, "O": 65, "Ti": 23}, "density_g_per_cm3": 4.242, "youngs_modulus_gpa": 110.732, "mean_coordination": 5.839, "mean_bond_length_angstrom": 1.98, "formation_energy_ev_per_atom": -3.205, "bulk_modulus_gpa": 104.001, "shear_modulus_gpa": 41.863, "failures": [], "structure_from_the_learned_potential": {"cubic_cell_side_angstrom": 10.442, "positions_angstrom": {"La": [[3.872, 2.195, 2.227]], "Nb": [[2.622, 2.817, 8.034], [3.817, 6.307, 3.937], [5.637, 3.778, 5.966], [0.275, 1.35, 1.077], [7.781, 7.911, 0.218], [2.025, 8.515, 1.22], [9.862, 9.141, 5.961]], "O": [[2.828, 8.945, 7.122], [1.966, 1.806, 0.884], [5.664, 8.251, 1.168], [6.161, 9.708, 5.797], [0.079, 3.344, 1.945], [2.139, 6.396, 7.881], [0.655, 7.525, 2.116], [10.119, 5.478, 3.44], [5.082, 5.847, 2.073], [8.225, 1.303, 1.379], [8.776, 8.933, 1.699], [0.401, 5.384, 10.223], [3.778, 0.821, 6.099], [8.948, 9.104, 4.047], [5.189, 7.369, 7.192], [7.18, 7.736, 8.645], [8.129, 8.362, 6.239], [3.299, 7.822, 2.678], [2.718, 6.485, 0.497], [1.036, 9.985, 1.526], [0.227, 7.652, 4.936], [7.411, 1.296, 4.015], [7.628, 4.427, 3.063], [7.549, 3.863, 5.44], [9.175, 2.553, 7.311], [0.38, 10.219, 7.49], [7.124, 9.676, 10.338], [4.108, 3.438, 7.125], [10.069, 0.202, 9.93], [5.054, 5.261, 4.974], [2.694, 4.929, 3.083], [4.958, 2.682, 4.487], [9.874, 3.062, 4.789], [1.64, 8.579, 9.754], [1.827, 2.408, 3.697], [1.282, 10.194, 5.124], [7.373, 1.98, 9.224], [7.932, 4.015, 0.41], [1.406, 4.673, 5.411], [6.449, 4.749, 7.521], [6.456, 1.893, 6.397], [1.101, 4.083, 8.047], [8.285, 10.282, 7.893], [6.691, 9.484, 3.125], [10.094, 0.911, 2.99], [4.478, 0.259, 3.545], [1.399, 2.129, 6.438], [6.482, 6.198, 10.365], [5.371, 1.118, 0.57], [4.341, 5.888, 9.146], [5.731, 3.446, 1.37], [9.408, 0.631, 5.543], [7.945, 6.777, 4.211], [5.433, 10.111, 8.443], [5.264, 7.773, 4.127], [4.196, 8.287, 9.691], [2.689, 6.794, 5.247], [10.035, 2.6, 9.998], [3.67, 9.785, 1.264], [2.897, 3.739, 9.69], [0.072, 7.846, 7.356], [2.623, 1.05, 8.503], [9.419, 7.866, 9.814], [9.713, 5.394, 6.285], [8.304, 6.543, 1.609]], "Ti": [[4.597, 6.723, 0.471], [0.582, 1.37, 4.604], [4.797, 9.076, 2.703], [5.276, 9.844, 10.265], [6.77, 5.0, 1.642], [0.918, 6.498, 6.195], [0.115, 9.024, 8.976], [3.604, 7.632, 8.05], [2.069, 5.39, 9.52], [6.052, 6.191, 8.409], [9.764, 4.136, 0.519], [8.958, 1.359, 8.723], [9.455, 7.527, 2.862], [2.202, 0.147, 6.816], [0.05, 3.697, 6.577], [5.234, 0.889, 5.159], [8.301, 0.116, 2.815], [7.003, 8.425, 4.63], [6.786, 9.274, 7.591], [8.622, 5.115, 4.454], [1.116, 4.182, 3.64], [6.906, 2.228, 0.505], [8.119, 2.028, 5.531]]}}, "structure_relaxed_by_dft": {"cubic_cell_side_angstrom": 10.468, "positions_angstrom": {"La": [[3.895, 2.235, 2.26]], "Nb": [[2.603, 2.825, 8.021], [3.85, 6.321, 3.945], [5.657, 3.78, 5.992], [0.307, 1.327, 1.073], [7.788, 7.938, 0.214], [2.031, 8.506, 1.229], [9.893, 9.152, 5.97]], "O": [[2.821, 8.962, 7.142], [1.989, 1.817, 0.891], [5.695, 8.279, 1.178], [6.18, 9.739, 5.819], [0.079, 3.341, 1.951], [2.153, 6.406, 7.9], [0.647, 7.545, 2.123], [10.124, 5.487, 3.451], [5.088, 5.874, 2.069], [8.243, 1.298, 1.383], [8.788, 8.959, 1.706], [0.421, 5.397, 10.278], [3.782, 0.81, 6.115], [8.977, 9.12, 4.062], [5.185, 7.367, 7.206], [7.19, 7.768, 8.658], [8.154, 8.411, 6.261], [3.305, 7.842, 2.7], [2.73, 6.528, 0.489], [1.042, 10.001, 1.485], [0.256, 7.675, 4.948], [7.446, 1.295, 4.023], [7.617, 4.457, 3.086], [7.573, 3.869, 5.466], [9.202, 2.545, 7.32], [0.376, 10.218, 7.489], [7.138, 9.702, 10.355], [4.106, 3.44, 7.116], [10.106, 0.204, 9.928], [5.083, 5.253, 4.967], [2.703, 4.941, 3.108], [4.971, 2.671, 4.506], [9.885, 3.055, 4.803], [1.645, 8.584, 9.774], [1.816, 2.424, 3.711], [1.294, 10.234, 5.134], [7.396, 2.01, 9.269], [7.975, 4.036, 0.447], [1.382, 4.675, 5.419], [6.442, 4.767, 7.541], [6.472, 1.894, 6.401], [1.086, 4.107, 8.059], [8.294, 10.332, 7.933], [6.709, 9.511, 3.142], [10.136, 0.9, 2.985], [4.492, 0.258, 3.547], [1.391, 2.148, 6.446], [6.504, 6.232, 10.39], [5.416, 1.102, 0.643], [4.351, 5.899, 9.18], [5.749, 3.471, 1.356], [9.429, 0.618, 5.555], [7.973, 6.807, 4.252], [5.447, 10.166, 8.471], [5.285, 7.793, 4.141], [4.249, 8.301, 9.695], [2.712, 6.776, 5.266], [10.073, 2.597, 10.02], [3.675, 9.767, 1.253], [2.882, 3.749, 9.69], [0.066, 7.851, 7.372], [2.587, 1.064, 8.519], [9.433, 7.891, 9.847], [9.737, 5.409, 6.287], [8.294, 6.583, 1.638]], "Ti": [[4.617, 6.756, 0.47], [0.573, 1.376, 4.612], [4.813, 9.102, 2.702], [5.292, 9.883, 10.286], [6.798, 5.027, 1.644], [0.929, 6.513, 6.207], [0.122, 9.033, 8.997], [3.606, 7.653, 8.066], [2.077, 5.4, 9.537], [6.054, 6.217, 8.433], [9.812, 4.128, 0.517], [8.984, 1.38, 8.756], [9.466, 7.542, 2.871], [2.203, 0.14, 6.828], [0.041, 3.712, 6.594], [5.241, 0.884, 5.17], [8.332, 0.111, 2.819], [7.016, 8.454, 4.644], [6.814, 9.324, 7.622], [8.629, 5.13, 4.475], [1.11, 4.198, 3.642], [6.924, 2.239, 0.522], [8.148, 2.028, 5.542]]}}, "run_times": ["melt and quench on the learned potential PET-MAD-S 1.6 (with VASP's single points, to correct its pressure), 6 runs (96 to 102 atoms): 8,143 to 9,963 s each on 4 vCPUs (AMD EPYC).", "r²SCAN+rVV10 relaxation in VASP, 6 runs (96 to 102 atoms): 655 to 7,652 s each on 16 vCPUs (AMD EPYC, Intel Xeon).", "r²SCAN response to a field in VASP, 4 runs (96 to 102 atoms): 3,456 to 4,618 s each on 16 vCPUs (AMD EPYC).", "r²SCAN+rVV10 force constants in VASP, 4 runs (96 to 102 atoms): 1,210 to 2,502 s each on 16 vCPUs (AMD EPYC).", "r²SCAN+rVV10 elastic constants in VASP, 6 runs (96 to 102 atoms): 1,123 to 3,845 s each on 16 vCPUs (AMD EPYC, Intel Xeon).", "HSE06 levels in VASP, 4 runs (96 to 102 atoms): 413 to 664 s each on 16 vCPUs (AMD EPYC).", "r²SCAN optical spectrum in VASP, 4 runs (96 to 102 atoms): 892 to 1,567 s each on 16 vCPUs (AMD EPYC)."]}